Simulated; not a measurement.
{"formula": "Fe3Al", "space_group": "Fm-3m", "property": "plasma frequency and Fermi velocity", "method": {"name": "r²SCAN", "program": "The DFT code and BoltzTraP2 26.3.1", "known_error": "In our tests on 28 metals, its plasma frequencies missed the measured ones by 13% in the median and were mostly too high, most of all in the magnets Fe and FeSn, at 1.7 and 2.6 times the measured."}, "notes": ["BoltzTraP2 interpolated the bands from 145 irreducible k-points. The sums over the Fermi surface are at 300 K, without spin–orbit coupling. The plasma frequency is Drude's, unscreened. All electrons are taken to have one mean free path λ, which isn't calculated. Correlations that make electrons heavier are left out.", "These are the figures of the magnetic order that is given, and can change much with that order.", "The remaining notes are on the crystal's structure and ground state.", "A real form can lie above another if it is made at high pressure or temperature. DFT can also misrank two forms, as r²SCAN puts rutile above anatase, and hcp Co above bcc.", "r²SCAN puts the magnetic metals Cr, Fe and Co too low in energy beside many of their compounds, so one that has been made can seem unstable, most of all where that element is among its competing phases.", "r²SCAN can give a metal moments that are too large, or that the real one lacks, and can choose the wrong order."], "caution": "The crystal's structure or ground state is in some doubt; see the notes after the results.", "structure": {"cell": {"a": 5.785}, "sites": [["Fe", "4a", 0, 0, 0], ["Fe", "8c", 0.25, 0.25, 0.25], ["Al", "4b", 0.5, 0.5, 0.5]], "relaxed_in": "r²SCAN", "starting_structure": "a calculated one from the Materials Project"}, "values": {"plasma_frequency_eV": 6.48, "rms_fermi_velocity_1e5_m_per_s": 4.01, "resistivity_times_mean_free_path_1e-16_ohm_m2": 7.22, "spin_polarisation_of_current_percent": 75}, "ground_state": {"method": "r²SCAN", "program": "dft", "energy_above_hull_meV_per_atom": 41, "magnetic_order": "ferromagnetic"}, "notes_on_the_results": {"notes": ["The mean plasma frequency is 6.06 eV for the majority spin and 2.30 eV for the minority spin, which add in squares. In these sums the two spins have 0.17 and 1.04 states per eV and atom, with root-mean-square velocities of 10.1 and 1.53 × 10⁵ m/s. With one relaxation time, the current's spin polarisation is 75%, in favour of the majority spin.", "The remaining notes are on the crystal's structure and ground state.", "Another structure of this formula, one from the Materials Project in space group Pm-3m, lies 34 meV per atom below the crystal."]}, "run_times": {"this_property": ["r²SCAN single point with band energies, 3 runs (4 atoms, 16×16×16 k-mesh, spin-polarised): from 14 s (bands at 72 k-points) to 36 s (bands at 320 k-points) on 4 vCPUs (AMD EPYC), summing to 68 s.", "BoltzTraP2, band interpolation and Boltzmann transport, 2 runs (4 atoms, 7 bands): 19 s (72 irreducible k-points) and 20 s (145 irreducible k-points) on 4 vCPUs (AMD EPYC).", "Together these used 7.1 vCPU-minutes."]}}